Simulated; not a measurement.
{"formula": "NbFeAl", "space_group": "Imma", "property": "relaxed structure and formation energy", "method": {"name": "r²SCAN", "program": "dft", "known_error": "On magnetic metals in our tests, it missed measured formation enthalpies by 0.08 eV per atom and volumes by 2% on average. Its competing phases and elements may have used any of our builds. Put on one zero, their energies agreed within 0.13 meV per atom in nine of ten, but about one magnetic run in fifty ended in another state."}, "notes": ["A learned potential took the relaxation's first steps, and DFT finished it. No distortion of lower symmetry was looked for, except any that an order of spins or orbitals brings, so the crystal may be unstable against one.", "The hull is built from a list of measured and predicted phases of these elements, in the same method. Most of those were relaxed by a learned potential and then loosely by DFT, which in a few left the potential's cell as it was.", "In our tests the cohesive energies of 22 transition metals missed by 0.4 eV per atom on average, and a compound carries its elements' errors in proportion.", "The states at the Fermi level are averaged over about 0.1 eV.", "The formation energy is relative to bcc Nb, ferromagnetic bcc Fe and fcc Al.", "r²SCAN puts the magnetic metals Cr, Fe and Co too low in energy beside many of their compounds, so one that has been made can seem unstable, most of all where that element is among its competing phases. In our tests, the formation energies of CoSb, Co₂P, Zr₂Co, HfCo₂, FeGe, FeSi and Cr₃Si lay about 0.1 to 0.2 eV per atom above measured ones, but those of Pt's alloys with Cr or Fe (CrPt₃, FePt, FePt₃ and Fe₃Pt) lay about as far below.", "r²SCAN can give a metal moments that are too large, or that the real one lacks, and can choose the wrong order."], "caution": "Some of these results are doubtful; see the notes after them.", "values": {"formation_energy_eV_per_atom": -0.311, "energy_above_hull_meV_per_atom": 0, "cohesive_energy_eV_per_atom": 5.21, "band_gap_eV": 0.0, "states_at_fermi_level_per_eV_per_atom": 0.61, "unenhanced_sommerfeld_coefficient_mJ_per_K2_per_mol_of_atoms": 1.44, "density_g_per_cm3": 6.69, "volume_Å3_per_atom": 14.53, "magnetic_order": "antiferromagnetic", "kind_of_order_is_decided_in_this_method": true, "net_moment_μB_per_formula_unit": 0.0, "dimensions_of_bonding": 3, "is_polar": false, "nearest_neighbours_Å": {"Fe–Fe": 2.45, "Fe–Al": 2.49, "Nb–Al": 2.9}, "neighbours": {"Nb": "6 Al (4 at 2.90 and 2 at 2.91 Å), 6 Fe (2 at 2.92 and 4 at 2.94 Å) and 4 Nb (2 at 2.99 and 2 at 3.11 Å)", "Fe": "2 Fe at 2.45 Å, 4 Al at 2.49 Å and 6 Nb (2 at 2.92 and 4 at 2.94 Å) [icosahedron]", "Al": "4 Fe at 2.49 Å, 2 Al at 2.53 Å and 6 Nb (4 at 2.90 and 2 at 2.91 Å) [icosahedron]"}, "lowest_mixture_of_other_formulas": [{"formula": "Nb2FeAl3", "space_group": "P6_3/mmc", "share_of_atoms": 0.5, "formation_energy_eV_per_atom": -0.408, "structure_is_from": "Alexandria"}, {"formula": "Nb2Fe3Al", "space_group": "P6_3/mmc", "share_of_atoms": 0.5, "formation_energy_eV_per_atom": -0.202, "structure_is_from": "Alexandria"}], "energy_above_that_mixture_meV_per_atom": -6}, "structure": {"cell": {"a": 4.893, "b": 5.069, "c": 7.03}, "sites": [["Nb", "4e", 0, 0.25, 0.6277], ["Fe", "4c", 0.25, 0.25, 0.25], ["Al", "4a", 0, 0, 0]], "relaxed_in": "r²SCAN", "before_relaxation": {"source": "a calculated one from the Alexandria database", "space_group": "Imma", "cell": {"a": 4.899, "b": 5.079, "c": 6.951}, "sites": [["Nb", "4e", 0, 0.25, 0.625], ["Fe", "4c", 0.25, 0.25, 0.25], ["Al", "4a", 0, 0, 0]]}}, "notes_on_the_results": {"notes": ["Another structure of this formula, one from the Materials Project in space group Amm2, lies 9 meV per atom above the crystal.", "In its magnetic order, a distortion shifts atoms by up to 0.02 Å, which is averaged out in the structure that is given."]}, "run_times": {"relaxation_and_ground_state": ["The learned potential PET-OMat, first guess at the structure, which DFT may not use (6 atoms): 9 s on 4 vCPUs (AMD EPYC).", "r²SCAN single point, 8 runs (6 atoms): from 6 s (5×5×5 k-mesh, spin-polarised) to 32 s (1,024 k-points, spin-polarised) on 4 vCPUs (AMD EPYC), summing to 2.3 min.", "r²SCAN single point, 15 runs (spin-polarised): from 9 s (12 atoms, 256 k-points, light settings) to 50 s (24 atoms, 128 k-points, light settings) on 16 vCPUs, summing to 4.4 min.", "r²SCAN relaxation, 4 runs (spin-polarised): from 10 s (6 atoms, 8×8×8 k-mesh, 6 steps) to 23 s (24 atoms, 108 k-points, 5 steps) on 16 vCPUs (AMD EPYC), summing to 69 s.", "r²SCAN single point with band energies (24 atoms, 256 k-points, bands at 137 k-points, spin-polarised): 62 s on 16 vCPUs (AMD EPYC).", "Together these used 1.9 vCPU-hours."]}}